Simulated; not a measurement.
{"formula": "Mg2AuGe", "space_group": "P4/mmm", "property": "plasma frequency and Fermi velocity", "method": {"name": "r²SCAN", "program": "The DFT code and BoltzTraP2 26.3.1", "known_error": "In our tests on 28 metals, its plasma frequencies missed the measured ones by 13% in the median and were mostly too high, most of all in the magnets Fe and FeSn, at 1.7 and 2.6 times the measured."}, "notes": ["BoltzTraP2 interpolated the bands from 1575 irreducible k-points. The sums over the Fermi surface are at 300 K, without spin–orbit coupling. The plasma frequency is Drude's, unscreened. All electrons are taken to have one mean free path λ, which isn't calculated. Correlations that make electrons heavier are left out."], "values": {"plasma_frequency_eV": 9.16, "rms_fermi_velocity_1e5_m_per_s": 13.8, "resistivity_times_mean_free_path_1e-16_ohm_m2": 8.44, "lowest_plasma_frequency_eV": 8.09, "highest_plasma_frequency_eV": 9.65, "resistivity_times_mean_free_path_along_best_axis_1e-16_ohm_m2": 7.74, "resistivity_times_mean_free_path_along_worst_axis_1e-16_ohm_m2": 10.3}, "structure": {"cell": {"a": 3.234, "c": 6.989}, "sites": [["Mg", "2g", 0, 0, 0.2369], ["Au", "1c", 0.5, 0.5, 0], ["Ge", "1d", 0.5, 0.5, 0.5]], "relaxed_in": "r²SCAN", "starting_structure": "a calculated one from the Alexandria database"}, "ground_state": {"method": "r²SCAN", "program": "dft", "energy_above_hull_meV_per_atom": 118, "magnetic_order": "none"}, "notes_on_the_results": {"notes": ["The plasma frequency is 9.65 eV in the ab plane and 8.09 along c, with a root mean square of 9.16. On their own k-mesh, these sums have 0.31 states per eV and atom at the Fermi level.", "The resistivity times λ is 7.74 × 10⁻¹⁶ Ω m² in the ab plane and 10.3 along c, with a harmonic mean of 8.44."]}, "run_times": {"this_property": ["r²SCAN single point with band energies, 6 runs (4 atoms, 576 k-points): from 9 s (bands at 105 k-points) to 16 s (bands at 320 k-points) on 4 vCPUs (AMD EPYC), summing to 77 s.", "r²SCAN single point with band energies (4 atoms, 576 k-points, bands at 1,575 k-points): 10 s on 16 vCPUs (AMD EPYC).", "BoltzTraP2, band interpolation and Boltzmann transport, 4 runs (4 atoms, 3 bands): from 8 s (105 irreducible k-points) to 24 s (1,575 irreducible k-points) on 4 vCPUs (AMD EPYC), summing to 52 s.", "Together these used 11 vCPU-minutes."]}}